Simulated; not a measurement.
{"formula": "TiPdAgIn", "space_group": "F-43m", "property": "relaxed structure and formation energy", "method": {"name": "r²SCAN", "program": "dft", "known_error": "On alloys and other crystals with few anions or none in our tests, it missed measured formation enthalpies by 0.05 eV per atom and volumes by 1.5% on average. Its competing phases and elements may have used any of our builds. Put on one zero, their energies agreed within 0.13 meV per atom in nine of ten, but about one magnetic run in fifty ended in another state."}, "notes": ["A learned potential took the relaxation's first steps, and DFT finished it. No distortion of lower symmetry was looked for, except any that an order of spins or orbitals brings, so the crystal may be unstable against one.", "The hull is built from a list of measured and predicted phases of these elements, in the same method. Most of those were relaxed by a learned potential and then loosely by DFT, which in a few left the potential's cell as it was.", "In our tests the cohesive energies of 22 transition metals missed by 0.4 eV per atom on average, and a compound carries its elements' errors in proportion.", "The states at the Fermi level are averaged over about 0.1 eV.", "Our list of phases has no other structure of this formula, so none was compared."], "values": {"formation_energy_eV_per_atom": -0.331, "energy_above_hull_meV_per_atom": 50, "cohesive_energy_eV_per_atom": 3.84, "band_gap_eV": 0.0, "states_at_fermi_level_per_eV_per_atom": 0.51, "unenhanced_sommerfeld_coefficient_mJ_per_K2_per_mol_of_atoms": 1.19, "density_g_per_cm3": 9.16, "volume_Å3_per_atom": 17.08, "magnetic_order": "none", "dimensions_of_bonding": 3, "is_polar": false, "nearest_neighbours_Å": {"Pd–In": 2.81, "Ti–Ag": 2.81}, "neighbours": {"Ti": "4 Ag at 2.81 Å, 4 Pd at 2.81 Å and 6 In at 3.24 Å", "Pd": "4 In at 2.81 Å, 4 Ti at 2.81 Å and 6 Ag at 3.24 Å", "Ag": "4 Ti at 2.81 Å, 4 In at 2.81 Å and 6 Pd at 3.24 Å", "In": "4 Pd at 2.81 Å, 4 Ag at 2.81 Å and 6 Ti at 3.24 Å"}, "lowest_mixture_of_other_formulas": [{"formula": "Ti3Pd2In3", "space_group": "P-62m", "share_of_atoms": 0.5, "formation_energy_eV_per_atom": -0.451, "structure_is_from": "OQMD"}, {"formula": "Pd2TiIn", "space_group": "Fm-3m", "share_of_atoms": 0.25, "formation_energy_eV_per_atom": -0.619, "structure_is_from": "the Materials Project"}, {"formula": "Ag", "share_of_atoms": 0.25}], "energy_above_that_mixture_meV_per_atom": 50}, "structure": {"cell": {"a": 6.49}, "sites": [["Ti", "4a", 0, 0, 0], ["Pd", "4c", 0.25, 0.25, 0.25], ["Ag", "4d", 0.75, 0.75, 0.75], ["In", "4b", 0.5, 0.5, 0.5]], "relaxed_in": "r²SCAN", "before_relaxation": {"source": "a calculated one from the Alexandria database", "space_group": "F-43m", "cell": {"a": 6.542}, "sites": [["Ti", "4a", 0, 0, 0], ["Pd", "4c", 0.25, 0.25, 0.25], ["Ag", "4d", 0.75, 0.75, 0.75], ["In", "4b", 0.5, 0.5, 0.5]]}}, "notes_on_the_results": {"notes": ["The formation energy is relative to ω-Ti (lower in r²SCAN than its usual form), fcc Pd (ferromagnetic in r²SCAN, unlike the real metal; the moments lower that metal by about 10 meV per Pd atom), fcc Ag and tetragonal In.", "No lower state came from starting with parallel or opposed spins."]}, "run_times": {"relaxation_and_ground_state": ["The learned potential PET-MAD, first guess at the structure, which DFT may not use (4 atoms): 15 s on 4 vCPUs (AMD EPYC).", "r²SCAN single point, 7 runs: from 3 s (4 atoms, 8×8×8 k-mesh, light settings) to 24 s (8 atoms, 256 k-points, spin-polarised, light settings) on 4 vCPUs (AMD EPYC), summing to 72 s.", "r²SCAN relaxation, 2 runs (4 atoms): 8 s (8×8×8 k-mesh, 4 steps) and 19 s (15×15×15 k-mesh, 3 steps) on 4 vCPUs (AMD EPYC).", "r²SCAN single point with band energies (4 atoms, 9×9×9 k-mesh, bands at 108 k-points): 6 s on 4 vCPUs (AMD EPYC).", "Together these used 8.0 vCPU-minutes."]}}